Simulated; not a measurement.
{"formula": "Ba4TiAs4", "space_group": "P4_2/nmc", "property": "effective masses", "method": {"name": "r²SCAN+rVV10 without spin–orbit coupling or phonons, as the bare bands' conductivity masses, averaged over each edge's carriers at 300 K", "program": "The DFT code and BoltzTraP2 26.3.1", "known_error": "In our tests against HSE06 with spin–orbit coupling, r²SCAN's mean masses were 8% off for the electrons of 12 semiconductors and 13% off for the holes of nine, which were mostly too light."}, "notes": ["A carrier's mass is the harmonic mean over directions.", "The distance to the next band is the least at one k-point, among the states within 0.1 eV of the edge.", "Spin–orbit coupling splits a degenerate valence top, and can make the holes' density-of-states mass lighter.", "Coordinates of k are in the reciprocal axes of the conventional cell."], "caution": "The crystal's structure or ground state is in some doubt; see the notes after the results.", "values": {"electron_mass_mₑ": 0.7, "electron_masses_by_direction_mₑ": {"in the ab plane": 0.81, "along c": 0.55}, "electron_density_of_states_mass_mₑ": 0.99, "effective_density_of_conduction_states_at_300_K_per_cm3": 2.5e+19, "conduction_bottom_at": "near k = (0, 0, 0.15)", "distance_to_the_next_conduction_band_eV": 0.05, "hole_mass_mₑ": 0.82, "hole_masses_by_direction_mₑ": {"in the ab plane": 0.81, "along c": 0.82}, "hole_density_of_states_mass_mₑ": 1.5, "effective_density_of_valence_states_at_300_K_per_cm3": 4.7e+19, "valence_top_at": "Γ", "distance_to_the_next_valence_band_eV": 0.0}, "structure": {"origin_choice": 2, "cell": {"a": 9.369, "c": 6.943}, "sites": [["Ba", "8g", 0.25, 0.0242, 0.5767], ["Ti", "2a", 0.75, 0.25, 0.75], ["As", "8g", 0.25, 0.5293, 0.0527]], "relaxed_in": "r²SCAN+rVV10", "starting_structure": "a calculated one from the Alexandria database"}, "ground_state": {"method": "r²SCAN+rVV10", "program": "dft", "energy_above_hull_meV_per_atom": 23, "magnetic_order": "none"}, "notes_on_the_results": {"notes": ["Two bands meet at the valence top, to within 5 meV.", "The remaining notes are on the crystal's structure and ground state.", "The crystal lies 23 meV per atom above another structure of this formula, a measured one (COD 1536175) in space group P-43n.", "At its size, the gap in r²SCAN+rVV10 is typically 20 to 40% too narrow, by our tests, and can be under half the real one."]}, "run_times": {"this_property": ["r²SCAN+rVV10 single point with band energies, 6 runs (18 atoms, 54 k-points): from 11 s (bands at 18 k-points) to 57 s (bands at 320 k-points) on 16 vCPUs (AMD EPYC), summing to 3.3 min.", "r²SCAN+rVV10 single point with band energies (18 atoms, 54 k-points, bands at 1 k-point): 21 s on 4 vCPUs (AMD EPYC).", "BoltzTraP2, band interpolation and Boltzmann transport (18 atoms, 10 bands, 392 irreducible k-points): 11 s on 4 vCPUs (AMD EPYC).", "Together these used 55 vCPU-minutes."]}}